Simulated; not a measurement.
{"formula": "YAu2Zn", "space_group": "Pnma", "property": "optical response and colour of a metal", "method": {"name": "r²SCAN", "program": "dft", "known_error": "In our tests on 21 metals, its reflectance near 633 nm missed the measured one by 4 percentage points in the median, but by 19 to 28 in copper, TiN and AuAl₂, and in an earlier test by 38 in VN."}, "notes": ["The spectrum is that of independent particles, without local fields or spin–orbit coupling. The free electrons' damping isn't calculated, but taken as 0.1 eV. The transitions between bands are smeared by 0.1 eV, and their lifetimes, which would smooth peaks and dips, are left out.", "A reflectance is a flat surface's at normal incidence, and the colour is that of its mirror reflection in daylight. They and ε are means over polarisations. The film is free-standing and has that mean ε, and the sunlight is AM1.5G. The sphere is far smaller than the wavelength, and a value for a range is a mean over photon energy.", "r²SCAN puts the filled d bands of Au too high, so any transitions from them begin too low, in a true metal by some tenths of an eV.", "The lowest plasmon is taken as the first energy at which ε₁ rises through zero with an ε₂ under 2, or under 5 if that zero is sharp. The strongest peak of energy loss can lie far higher. Over 8 eV ε₁ often grazes zero, so the plasmon can be many eV wide, and another zero could have counted. Its energy hasn't been tested against measurement."], "structure": {"cell": {"a": 7.251, "b": 4.361, "c": 10.005}, "sites": [["Y", "4c", 0.2316, 0.25, 0.1743], ["Au", "4c", 0.064, 0.25, 0.8552], ["Au", "4c", 0.2404, 0.25, 0.471], ["Zn", "4c", 0.4376, 0.25, 0.8875]], "relaxed_in": "r²SCAN", "starting_structure": "a calculated one from the Alexandria database"}, "values": {"unscreened_plasma_energy_of_free_electrons_eV": 4.2, "least_unscreened_plasma_energy_over_polarisations_eV": 3.05, "polarisation_of_plasmon_and_onset": "along b", "lowest_plasmon_eV": 12.57, "interband_onset_eV": null, "reflectance_percent": {"450 nm": 52, "550 nm": 56, "633 nm": 60, "650 nm": 62}, "permittivity_at_633_nm": {"ε1": -6.1, "ε2": 16}, "interband_ε2": {"0.5 eV": 87, "0.75 eV": 52, "1 eV": 37, "1.25 eV": 26, "1.5 eV": 19, "2 eV": 15, "3 eV": 9.4, "5 eV": 7.5}, "plasmonic_quality_−ε1/ε2_at_633_nm": 0.38, "colour_CIELAB": {"L*": 80, "a*": 0, "b*": 4, "C*": 4}, "sunlight_absorbed_by_an_opaque_piece_percent": 36, "daylight_through_a_10_nm_film_percent": 28, "width_of_hyperbolic_range_eV": 0.0, "absorption_of_a_small_sphere_in_water_um2_per_um3": {"400 to 700 nm": 21, "700 to 1350 nm": 4.9}, "mean_interband_ε2_from_800_to_2500_nm": 40}, "ground_state": {"method": "r²SCAN", "program": "dft", "energy_above_hull_meV_per_atom": 31, "magnetic_order": "none"}, "notes_on_the_results": {"notes": ["The free electrons' plasma energy is 4.20 eV (4.5 along a, 4.8 along b and 3.0 along c). The plasmon is given for light polarised along b, where the crystal conducts best. With the transitions between bands, the lowest plasmon lies at 12.57 eV, where that polarisation's ε₁ rises through zero and ε₂, with the free electrons' part, is 1.2.", "Up to 8 eV, the mean ε₂ of the transitions between bands has a local peak of 7.9 at 4.9 eV. For light polarised along b, the ε₂ of the transitions between bands is already over 1 at 0.3 eV, the lowest energy that is looked at, so no onset is given. A clear window, in which it stays under 1 just above the plasmon, is looked for only where the plasmon lies under 5 eV.", "The absorption of a small sphere of it in water has no strong, clear peak between 0.5 and 5 eV, but rises to 65 μm² per μm³ by 5 eV. The sphere's plasmon needs ε₁ near −3.5 and a small ε₂.", "From 3.84 eV to 4.81 eV, ε₁ is negative for one polarisation and positive for another, and that is the widest of several such stretches. But to count as hyperbolic it has to be larger in size than ε₂ in both, and no such range is 0.05 eV wide. Within that stretch it comes nearest at 4.39 eV, where ε is 1.5 + 7.5i along a, −1.1 + 7.3i along b and −1.1 + 5.6i along c."]}, "run_times": {"this_property": ["r²SCAN single point with independent-particle optics (16 atoms, 200 k-points, 100-point k-mesh for the optics, 236 bands, k·p interpolation between the k-points): 35 s on 16 vCPUs (AMD EPYC)."]}}